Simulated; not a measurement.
{"formula": "NaLa2RhO6", "space_group": "P2_1/c", "property": "refractive index and optical absorption", "method": {"name": "r²SCAN by independent particles, moved to HSE06's gap, without excitons, local fields, phonons or spin–orbit coupling", "program": "dft", "known_error": "Our tests don't cover a spectrum that fails its checks."}, "notes": ["Coordinates of k are in the reciprocal axes of the conventional cell.", "The remaining notes are on the crystal's structure and ground state.", "r²SCAN can choose the wrong magnetic order, or give one to a crystal that really has none."], "caution": "Some of these results are doubtful; see the notes after them.", "values": {"refractive_index_at_589_nm": null, "onset_of_direct_absorption_at_1_per_μm_eV": null}, "structure": {"cell": {"a": 5.572, "b": 5.905, "c": 9.698, "beta": 123.93}, "sites": [["Na", "2a", 0, 0, 0], ["La", "4e", 0.2302, 0.0666, 0.7447], ["Rh", "2d", 0.5, 0, 0.5], ["O", "4e", 0.1573, 0.1758, 0.4504], ["O", "4e", 0.2803, 0.7243, 0.445], ["O", "4e", 0.3661, 0.038, 0.2646]], "relaxed_in": "r²SCAN", "starting_structure": "a calculated one from the Alexandria database"}, "ground_state": {"method": "r²SCAN", "program": "dft", "energy_above_hull_meV_per_atom": 0, "magnetic_order": "ferromagnetic", "kind_of_order_is_decided_in_this_method": false}, "notes_on_the_results": {"notes": ["The unshifted direct gap is under 0.15 eV. The dipoles grow as one over that gap, and a shift doesn't shrink them, so the absorption near the edge can be far too high. So none of the figures in these notes is given as a value.", "Optical spectrum by independent particles, in the DFT code with r²SCAN, without excitons, local fields, phonons or spin–orbit coupling. Every transition is moved up by 1.27 eV, which makes the least direct gap 1.40 eV, as in HSE06. The band gap in HSE06 is 1.29 eV, and without phonons nothing is absorbed between the two.", "The transition across r²SCAN's least direct gap, at a point near k = (0.12, 0, 0.02), is forbidden or nearly so: its Kane energy 2|p|²/m is under 0.01 eV. No transition at that point up to 3.0 eV higher has a mean Kane energy of 1 eV.", "Averaged over polarisations, absorption reaches 1 per μm (10⁴ cm⁻¹) at 1.41 eV, which is 0.12 eV above the band gap of 1.29 eV, and 10 per μm at 1.51 eV. At 589 nm (2.10 eV) it is 0.35 per μm.", "The polarisations' onsets lie close together: their spread, from where one reaches 1 per μm to where all do, is 0.07 eV.", "Up to 8 eV, the mean ε₂, smoothed by 0.1 eV, has peaks of 12 at 1.7 eV, 5.9 at 3.0 eV, 1.3 at 4.9 eV and 5.4 at 6.4 eV.", "With the ions held, the mean permittivity is 7.31 in the static limit, for a long-wave index of 2.70 and a birefringence of 0.388. At 589 nm the mean refractive index is 1.75 (0.92 at 53° from a, 2.00 at 19° from c and 2.08 along b), with a birefringence of 1.154. That photon's energy lies above the direct gap, so the index there is the real part of a complex one, and can change fast with the wavelength. The mean index rises by 1.7098 from 656 to 486 nm, for an Abbe number of 0.5, which doesn't count, since the crystal absorbs at or near those wavelengths.", "Sunlight (AM1.5G) offers 36.1 mA/cm² above the band gap of 1.29 eV, of which a film 500 nm thick on a mirror, with no reflection at its front, absorbs 26.7 by direct transitions. With only the radiative loss of a perfect absorber with that gap, the film's efficiency would be 24.2%.", "The shift exceeds the gap that it corrects, so the strength of the absorption near the edge is uncertain. In a magnet one shift for all transitions is crude, and those within an ion's own shell, which colour many such crystals, are missing. r²SCAN misplaces the f levels of La, so the transitions from or to them are unreliable.", "HSE06 can hold up moments and open a false gap in a compound of a 4d or 5d metal that is really a metal, as many ruthenates and molybdates are.", "The remaining notes are on the crystal's structure and ground state.", "The magnetic order is undecided, since the lowest states are too close to rank with confidence.", "The gap depends on the order: in r²SCAN and on the same k-points, another state, with opposed spins and no net moment, has a gap of 0.31 eV.", "Without a U, the gap in r²SCAN of a compound with moments on an open d shell can be several times too narrow.", "The ground state leaves out spin–orbit coupling, which is strong on Rh, and can change or remove the moments, and with them the order and any gap."]}, "run_times": {"this_property": ["HSE06 single point with band energies (20 atoms, 36 k-points, bands at 12 k-points, spin-polarised): 65 s on 16 vCPUs (AMD EPYC).", "r²SCAN single point with independent-particle optics (20 atoms, 360 k-points, 180-point k-mesh for the optics, 202 bands, k·p interpolation between the k-points, spin-polarised): 2.7 min on 16 vCPUs (Intel Xeon).", "r²SCAN single point with independent-particle optics (20 atoms, 360 k-points, 1 k-point for the optics, 82 empty bands, spin-polarised): 2.3 min on 16 vCPUs (Intel Xeon).", "Together these used 98 vCPU-minutes."]}}